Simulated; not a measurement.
{"formula": "TaS3", "space_group": "P2_1/m", "property": "phonon spectrum", "method": {"name": "harmonic phonons by finite displacements in r²SCAN+rVV10", "program": "The DFT code for the forces and phonopy 4.13 for the interpolation, with our own scripts for the force constants and sums", "known_error": "In our tests on crystals that r²SCAN makes metals without moments, the entropy at 298 K was typically 2% from the measured one and at worst 13% too low (13 crystals), the highest optical frequency at Γ, without any longitudinal shift, typically 4% and at worst 14% (14), and the zone's boundary wasn't tested."}, "notes": ["The force constants are from frozen waves at 10 distinct wavevectors, on a superlattice that is at least 13 Å across.", "The k-mesh stands for a supercell 36 Å across, and not the 48 or more that we aim at in a metal, to keep within our limits on one calculation's memory and time. The softest waves were calculated again with more k-points.", "The electrons are smeared by 0.15 eV, which weakens any anomaly that comes from the Fermi surface.", "The sums over the modes are given whether or not the crystal survives to each temperature, and leave out anharmonicity, thermal expansion and the electrons' part.", "The k-points can move a metal's low modes far: in our tests a denser mesh raised one by half in one metal, and made a large imaginary one real in another.", "An instability that the Fermi surface causes between the calculated wavevectors could be missed, as could a weak one to a uniform strain.", "The Debye temperature is that of a Debye spectrum with the same mean frequency, and can lie far from the usual one, which rests on the sound waves.", "The dispersion's lines are in the reciprocal axes of the conventional cell, and run from Γ up to the wave that doubles the primitive cell. A point with * is interpolated, which is least sure for the lowest branches, and can make a real mode imaginary.", "Wavevectors q are in the reciprocal axes of the conventional cell.", "The values leave out spin–orbit coupling."], "caution": "Some of these results are doubtful; see the notes after them.", "structure": {"cell": {"a": 9.562, "b": 3.349, "c": 14.738, "beta": 107.68}, "sites": [["Ta", "2e", 0.0241, 0.25, 0.3815], ["Ta", "2e", 0.339, 0.25, 0.041], ["Ta", "2e", 0.3945, 0.25, 0.7023], ["S", "2e", 0.1265, 0.25, 0.5643], ["S", "2e", 0.4053, 0.25, 0.2238], ["S", "2e", 0.4612, 0.25, 0.9062], ["S", "2e", 0.5847, 0.25, 0.4159], ["S", "2e", 0.7706, 0.25, 0.2535], ["S", "2e", 0.7717, 0.25, 0.5995], ["S", "2e", 0.8251, 0.25, 0.0693], ["S", "2e", 0.8397, 0.25, 0.9315], ["S", "2e", 0.9344, 0.25, 0.7343]], "relaxed_in": "r²SCAN+rVV10", "starting_structure": "a measured one from the Crystallography Open Database"}, "values": {"has_imaginary_modes": null, "highest_frequency_cm-1": 509, "optical_frequencies_at_gamma_cm-1": [43, 48, 51, 60, 60, 78, 84, 84, 92, 99, 102, 110, 118, 126, 138, 149, 155, 163, 170, 199, 200, 202, 203, 229, 231, 237, 240, 242, 244, 245, 249, 252, 258, 258, 260, 265, 267, 267, 269, 272, 273, 281, 293, 298, 300, 303, 304, 309, 310, 319, 329, 330, 331, 333, 338, 340, 352, 354, 361, 377, 380, 382, 391, 393, 397, 457, 461, 502, 508], "frequencies_at_zone_boundary_cm-1": {"q = (1/2, 0, 1/2)": [20, 25, 37, 47, 48, 56, 56, 59, 82, 82, 84, 89, 97, 98, 113, 116, 122, 135, 151, 155, 161, 170, 198, 200, 202, 204, 228, 232, 236, 240, 242, 244, 245, 254, 254, 255, 257, 258, 264, 265, 267, 270, 271, 272, 286, 287, 297, 302, 303, 304, 310, 310, 320, 329, 331, 332, 333, 337, 340, 351, 354, 361, 377, 380, 382, 391, 392, 397, 458, 459, 503, 508], "q = (0, 0, 1/2)": [22, 27, 30, 30, 39, 42, 59, 73, 74, 80, 89, 91, 96, 100, 109, 116, 133, 135, 152, 157, 162, 170, 199, 200, 202, 203, 229, 230, 238, 241, 242, 243, 246, 252, 253, 253, 256, 264, 265, 266, 267, 270, 270, 273, 282, 292, 298, 301, 301, 306, 307, 310, 319, 330, 330, 332, 333, 336, 341, 354, 355, 359, 376, 379, 383, 391, 392, 397, 458, 462, 502, 508], "q = (1/2, 0, 0)": [33, 33, 34, 37, 41, 46, 67, 72, 75, 75, 88, 88, 98, 102, 107, 113, 130, 133, 151, 155, 162, 170, 198, 200, 202, 204, 228, 232, 237, 240, 243, 243, 245, 250, 251, 254, 255, 264, 265, 268, 268, 269, 271, 272, 283, 287, 298, 301, 304, 306, 307, 310, 322, 328, 329, 333, 334, 338, 340, 352, 355, 360, 376, 378, 383, 391, 393, 396, 459, 459, 502, 509], "q = (0, 1/2, 0)": [107, 107, 111, 111, 116, 116, 118, 118, 125, 125, 133, 133, 136, 136, 140, 140, 145, 145, 152, 152, 170, 170, 197, 197, 234, 234, 248, 248, 257, 257, 265, 265, 272, 272, 282, 282, 289, 289, 293, 293, 299, 299, 301, 301, 304, 304, 311, 311, 319, 319, 324, 324, 327, 327, 338, 338, 347, 347, 362, 362, 363, 363, 367, 367, 372, 372, 374, 374, 436, 436, 491, 491], "q = (1/2, 1/2, 1/2)": [107, 107, 113, 113, 114, 114, 118, 118, 125, 125, 134, 134, 137, 137, 140, 140, 144, 144, 152, 152, 170, 170, 196, 196, 233, 233, 249, 249, 257, 257, 265, 265, 271, 271, 282, 282, 289, 289, 295, 295, 299, 299, 301, 301, 305, 305, 312, 312, 319, 319, 324, 324, 327, 327, 337, 337, 347, 347, 362, 362, 362, 362, 367, 367, 372, 372, 374, 374, 436, 436, 491, 491], "q = (0, 1/2, 1/2)": [108, 108, 112, 112, 114, 114, 118, 118, 128, 128, 130, 130, 136, 136, 139, 139, 145, 145, 152, 152, 170, 170, 197, 197, 233, 233, 249, 249, 257, 257, 265, 265, 271, 271, 283, 283, 289, 289, 294, 294, 298, 298, 300, 300, 306, 306, 309, 309, 319, 319, 323, 323, 330, 330, 333, 333, 351, 351, 358, 358, 364, 364, 367, 367, 372, 372, 375, 375, 436, 436, 491, 491], "q = (1/2, 1/2, 0)": [108, 108, 112, 112, 115, 115, 118, 118, 128, 128, 130, 130, 137, 137, 140, 140, 143, 143, 152, 152, 170, 170, 196, 196, 234, 234, 248, 248, 257, 257, 265, 265, 271, 271, 282, 282, 289, 289, 294, 294, 298, 298, 301, 301, 306, 306, 310, 310, 320, 320, 324, 324, 329, 329, 334, 334, 352, 352, 358, 358, 363, 363, 367, 367, 372, 372, 375, 375, 436, 436, 491, 491]}, "dispersion_cm-1": {"(ζ, 0, 0)": {"ζ = 0": [0, 0, 0, 43, 48, 51, 60, 60, 78, 84, 84, 92, 99, 102, 110, 117, 126, 138, 149, 155, 163, 170, 199, 200, 202, 203, 229, 231, 237, 240, 242, 244, 245, 249, 252, 258, 258, 260, 265, 267, 267, 269, 272, 273, 281, 293, 298, 300, 303, 304, 309, 310, 319, 329, 330, 331, 333, 339, 340, 352, 354, 361, 377, 380, 382, 391, 393, 397, 457, 461, 503, 508], "ζ = 1/4*": [18, 21, 28, 39, 45, 53, 59, 67, 77, 79, 87, 90, 98, 103, 109, 115, 128, 136, 150, 155, 163, 170, 198, 201, 201, 204, 229, 231, 237, 240, 242, 244, 245, 249, 253, 254, 257, 264, 265, 266, 267, 270, 271, 272, 283, 289, 298, 302, 302, 305, 308, 310, 320, 329, 330, 331, 334, 338, 340, 352, 355, 361, 377, 379, 382, 391, 393, 397, 457, 461, 502, 508], "ζ = 1/2": [33, 33, 34, 37, 41, 46, 67, 72, 75, 75, 88, 88, 98, 102, 107, 113, 130, 133, 151, 155, 162, 170, 198, 200, 202, 204, 228, 232, 237, 240, 243, 243, 245, 250, 251, 254, 255, 264, 265, 268, 268, 269, 271, 272, 283, 287, 298, 301, 304, 306, 307, 310, 322, 328, 329, 333, 334, 338, 340, 352, 355, 360, 376, 378, 383, 391, 393, 396, 459, 459, 502, 509]}, "(0, ζ, 0)": {"ζ = 0": [0, 0, 0, 43, 48, 51, 60, 60, 78, 84, 84, 92, 99, 102, 110, 117, 126, 138, 149, 155, 163, 170, 199, 200, 202, 203, 229, 231, 237, 240, 242, 244, 245, 249, 252, 258, 258, 260, 265, 267, 267, 269, 272, 273, 281, 293, 298, 300, 303, 304, 309, 310, 319, 329, 330, 331, 333, 339, 340, 352, 354, 361, 377, 380, 382, 391, 393, 397, 457, 461, 503, 508], "ζ = 1/4*": [12, 53, 62, 70, 72, 78, 83, 86, 87, 91, 107, 110, 115, 117, 123, 130, 130, 134, 148, 149, 150, 156, 196, 199, 227, 234, 239, 243, 254, 254, 255, 259, 263, 267, 268, 274, 277, 278, 281, 284, 285, 289, 290, 292, 292, 299, 303, 305, 305, 310, 314, 314, 315, 318, 320, 323, 325, 329, 332, 344, 346, 355, 366, 370, 372, 381, 382, 385, 445, 446, 494, 499], "ζ = 1/2": [107, 107, 111, 111, 116, 116, 118, 118, 125, 125, 133, 133, 136, 136, 140, 140, 145, 145, 152, 152, 170, 170, 197, 197, 234, 234, 248, 248, 257, 257, 265, 265, 272, 272, 282, 282, 289, 289, 293, 293, 299, 299, 301, 301, 304, 304, 311, 311, 319, 319, 324, 324, 327, 327, 338, 338, 347, 347, 362, 362, 363, 363, 367, 367, 372, 372, 374, 374, 436, 436, 491, 491]}, "(0, 0, ζ)": {"ζ = 0": [0, 0, 0, 43, 48, 51, 60, 60, 78, 84, 84, 92, 99, 102, 110, 117, 126, 138, 149, 155, 163, 170, 199, 200, 202, 203, 229, 231, 237, 240, 242, 244, 245, 249, 252, 258, 258, 260, 265, 267, 267, 269, 272, 273, 281, 293, 298, 300, 303, 304, 309, 310, 319, 329, 330, 331, 333, 339, 340, 352, 354, 361, 377, 380, 382, 391, 393, 397, 457, 461, 503, 508], "ζ = 1/4*": [12, 15, 21, 36, 43, 50, 59, 66, 78, 79, 87, 91, 97, 102, 109, 116, 129, 137, 151, 156, 163, 170, 199, 200, 202, 203, 229, 230, 238, 240, 242, 243, 245, 251, 252, 255, 257, 263, 265, 266, 267, 270, 271, 273, 281, 293, 298, 301, 302, 305, 308, 310, 319, 329, 330, 331, 333, 337, 340, 353, 354, 360, 377, 379, 382, 391, 393, 397, 458, 461, 502, 508], "ζ = 1/2": [22, 27, 30, 30, 39, 42, 59, 73, 74, 80, 89, 91, 96, 100, 109, 116, 133, 135, 152, 157, 162, 170, 199, 200, 202, 203, 229, 230, 238, 241, 242, 243, 246, 252, 253, 253, 256, 264, 265, 266, 267, 270, 270, 273, 282, 292, 298, 301, 301, 306, 307, 310, 319, 330, 330, 332, 333, 336, 341, 354, 355, 359, 376, 379, 383, 391, 392, 397, 458, 462, 502, 508]}}, "density_of_states": {"bin_width_cm-1": 40, "percent_of_modes": [2, 5, 11, 11, 4, 5, 16, 19, 12, 9, 1, 2, 3]}, "mean_frequency_cm-1": 250, "mean_frequency_by_element_cm-1": {"Ta": 140, "S": 287}, "debye_temperature_of_the_mean_frequency_K": 480, "widest_gap_cm-1": 39, "branch_groups": [{"branches": 22, "range_cm-1": [0, 171], "kinetic_energy_percent": {"Ta": 66, "S": 34}}, {"branches": 46, "range_cm-1": [195, 397], "kinetic_energy_percent": {"S": 93}}, {"branches": 2, "range_cm-1": [436, 462], "kinetic_energy_percent": {"S": 97}}, {"branches": 2, "range_cm-1": [490, 509], "kinetic_energy_percent": {"S": 99}}], "zero_point_energy_meV_per_atom": 46.5, "vibrational_free_energy_meV_per_atom": {"50 K": 46, "100 K": 44, "200 K": 31, "298 K": 9, "600 K": -99, "1000 K": -300}, "vibrational_entropy_J_per_K_mol_atoms": {"50 K": 2.2, "100 K": 7.1, "200 K": 17.4, "298 K": 25.5, "600 K": 41.7, "1000 K": 54.2}, "isochoric_heat_capacity_J_per_K_mol_atoms": {"50 K": 4.1, "100 K": 10.6, "200 K": 18.8, "298 K": 21.8, "600 K": 24.1, "1000 K": 24.6}, "isochoric_specific_heat_at_298_K_J_per_g_K": 0.314, "mean_on_site_force_constant_N_per_m": {"Ta": 286, "S": 172}, "rms_displacement_along_one_axis_at_298_K_Å": null, "rms_displacement_along_one_axis_at_0_K_Å": null, "rms_displacement_by_axis_at_298_K_Å": null}, "ground_state": {"method": "r²SCAN+rVV10", "program": "dft", "energy_above_hull_meV_per_atom": 0, "magnetic_order": "none"}, "notes_on_the_results": {"notes": ["The mode of 20 cm⁻¹ at q = (1/2, 0, 1/2) is within the calculation's noise of zero, and so might be imaginary.", "The zone's boundary is listed only where a wave doubles the cell. The softest mode there has 66% of its kinetic energy on Ta and 34% on S, and moves the atoms mostly along b.", "A mode at Γ or on the zone's boundary is too soft, beside the calculation's noise, to be sure of its frequency or that it's real, so the displacements are unsettled and may be far off, and the sums at 50 to 200 K are less sure than the rest."]}, "run_times": {"this_property": ["r²SCAN+rVV10 single point, 193 runs: from 15 s (24 atoms, 96 k-points) to 1.8 min (48 atoms, 48 k-points) on 16 vCPUs, summing to 2.4 h.", "r²SCAN+rVV10 single point, 157 runs: from 27 s (24 atoms, 240 k-points) to 9.4 min (96 atoms, 60 k-points) on 16 vCPUs, summing to 6.5 h.", "phonopy, phonon spectrum and thermal properties from given force constants (24 atoms): 3 s on 4 vCPUs (AMD EPYC).", "phonopy, phonon density of states from given force constants (24 atoms): 2 s on 4 vCPUs (AMD EPYC).", "phonopy, phonon dispersion from given force constants (24 atoms): 2 s on 4 vCPUs (AMD EPYC).", "Together these used 142 vCPU-hours."]}}